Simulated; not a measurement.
{"formula": "TaTeBr9", "space_group": "P2_1/m", "property": "electric field gradients and quadrupole couplings", "method": {"name": "r²SCAN+rVV10", "program": "dft", "known_error": "In our tests on 74 crystals, 83 quadrupole couplings of various elements lay typically 10% from the measured ones, and within 25% four times in five, though small ones can be far off."}, "notes": ["The gradients are for atoms at rest. Vzz is the tensor's principal value of largest size. A coupling is the size of eQVzz/h, for the isotope's tabulated quadrupole moment Q (Stone, IAEA, INDC(NDS)-0833, 2021). A site's number counts its element's sites in the structure's order.", "Spin–orbit coupling is left out, which can move the gradients at and beside Ta and Te. In our tests it moved some heavy elements' by next to nothing, and Bi's in Bi₂Se₃ by over half.", "The remaining notes are on the crystal's structure and ground state.", "In a crystal of molecules, the gap in r²SCAN+rVV10 was typically 35 to 45% narrower than by G₀W₀ in our tests."], "values": {"sites": {"Ta": {"Vzz_1e21_V_per_m2": 2.96, "asymmetry": 0.18, "isotope": "181Ta", "quadrupole_coupling_size_MHz": 227, "highest_NQR_line_MHz": 48.5}, "Te": {"Vzz_1e21_V_per_m2": -11.7, "asymmetry": 0.0}, "Br1": {"Vzz_1e21_V_per_m2": -22.2, "asymmetry": 0.45, "Vzz_axis": "along b", "isotope": "79Br", "quadrupole_coupling_size_MHz": 165, "highest_NQR_line_MHz": 85.4}, "Br2": {"Vzz_1e21_V_per_m2": 16.0, "asymmetry": 0.12, "Vzz_axis": "towards a neighbouring Ta", "isotope": "79Br", "quadrupole_coupling_size_MHz": 120, "highest_NQR_line_MHz": 60.0}, "Br3": {"Vzz_1e21_V_per_m2": 58.7, "asymmetry": 0.0, "Vzz_axis": "towards a neighbouring Te", "isotope": "79Br", "quadrupole_coupling_size_MHz": 438, "highest_NQR_line_MHz": 219}, "Br4": {"Vzz_1e21_V_per_m2": -23.0, "asymmetry": 0.42, "Vzz_axis": "at 90° to its shortest bond (to Ta)", "isotope": "79Br", "quadrupole_coupling_size_MHz": 171, "highest_NQR_line_MHz": 88.3}, "Br5": {"Vzz_1e21_V_per_m2": 16.5, "asymmetry": 0.11, "Vzz_axis": "towards a neighbouring Ta", "isotope": "79Br", "quadrupole_coupling_size_MHz": 123, "highest_NQR_line_MHz": 61.7}, "Br6": {"Vzz_1e21_V_per_m2": 58.0, "asymmetry": 0.02, "Vzz_axis": "towards a neighbouring Te", "isotope": "79Br", "quadrupole_coupling_size_MHz": 433, "highest_NQR_line_MHz": 217}}}, "structure": {"cell": {"a": 6.578, "b": 11.352, "c": 9.908, "beta": 103.42}, "sites": [["Ta", "2e", 0.1385, 0.25, 0.138], ["Te", "2e", 0.2603, 0.25, 0.5409], ["Br", "2e", 0.5026, 0.25, 0.3155], ["Br", "2e", 0.7797, 0.25, 0.0008], ["Br", "2e", 0.9627, 0.25, 0.6617], ["Br", "4f", 0.0347, 0.0947, 0.3066], ["Br", "4f", 0.2582, 0.0905, 0.0113], ["Br", "4f", 0.4655, 0.0833, 0.6766]], "relaxed_in": "r²SCAN+rVV10", "starting_structure": "a calculated one from the Materials Project"}, "ground_state": {"method": "r²SCAN+rVV10", "program": "dft", "energy_above_hull_meV_per_atom": 5, "magnetic_order": "none"}, "notes_on_the_results": {"notes": ["By Löwdin's projections, Br3's p orbital along the axis of Vzz holds 1.38 electrons, and the two across it 1.93 each on average; Br4's p orbital along the axis of Vzz holds 1.90 electrons, and the two across it 1.71 each on average; Br6's p orbital along the axis of Vzz holds 1.38 electrons, and the two across it 1.92 each on average. These counts move charge from anions to cations, so they compare only between sites with like neighbours, and to about 0.03 electron. In our tests such counts followed large changes of a gradient, but not always those of about 10%."]}, "run_times": {"this_property": ["r²SCAN+rVV10 single point with electric field gradients (22 atoms, 60 k-points): 20 s on 16 vCPUs (AMD EPYC).", "r²SCAN+rVV10 single point (22 atoms, 60 k-points): 30 s on 16 vCPUs (AMD EPYC).", "Together these used 13 vCPU-minutes."]}}